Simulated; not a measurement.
{"formula": "NiPt8", "space_group": "I4/mmm", "property": "Bader charges", "method": {"name": "r²SCAN, with Bader's analysis of the density", "program": "our DFT code", "known_error": "In our tests on over 100 crystals, our DFT code's and VASP's mean charges of an element differed by 0.01 e in the median, and by about 0.3 e at most, in perchlorates, where our DFT code's match a calculation with all the electrons."}, "notes": ["A Bader charge is not an oxidation state: in a salt it's usually smaller, and in an alloy it also counts how the atoms share the space.", "Our own script averages the atoms' charges, and gives any maximum of the density on a bond between two like atoms of a non-metal or metalloid to those atoms.", "Electrons between the atoms, as in an electride, count as an atom's unless the density has a maximum there.", "The values leave out spin–orbit coupling.", "The remaining notes are on the crystal's structure and ground state.", "r²SCAN can give a metal moments that are too large, or that the real one lacks, and can choose the wrong order."], "caution": "The crystal's structure or ground state is in some doubt; see the notes after the results.", "values": {"mean_charges_e": {"Ni": 0.59, "Pt": -0.07}, "mean_basin_volumes_Å3": {"Ni": 9.8, "Pt": 15.6}}, "structure": {"cell": {"a": 8.294, "c": 3.903}, "sites": [["Ni", "2a", 0, 0, 0], ["Pt", "8h", 0.3374, 0.3374, 0], ["Pt", "8i", 0.3289, 0, 0]], "relaxed_in": "r²SCAN", "starting_structure": "a calculated one from the Open Quantum Materials Database"}, "ground_state": {"method": "r²SCAN", "program": "our DFT code", "energy_above_hull_meV_per_atom": 0, "magnetic_order": "ferromagnetic", "kind_of_order_is_decided_in_this_method": false}, "notes_on_the_results": {"notes": ["The remaining notes are on the crystal's structure and ground state.", "A distortion to a lower symmetry strains the crystal by up to 0.4%, which is averaged out in the structure that is given.", "Spin–orbit coupling takes the ground state's density of states at the Fermi level from 1.03 to 1.39 per eV per atom. So large a change may come from a sharp peak, and is then unreliable."]}, "run_times": {"this_property": ["Our DFT code, r²SCAN single point with Bader charges (18 atoms, 324 k-points, spin-polarised): 4.2 min on 16 vCPUs (Intel Xeon)."]}}